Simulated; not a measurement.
{"formula": "Y5AgZn4", "space_group": "P4/mmm", "property": "optical response and colour of a metal", "method": {"name": "r²SCAN", "program": "dft", "known_error": "In our tests on 21 metals, its reflectance near 633 nm missed the measured one by 4 percentage points in the median, but by 19 to 28 in copper, TiN and AuAl₂, and in an earlier test by 38 in VN."}, "notes": ["The spectrum is that of independent particles, without local fields or spin–orbit coupling. The free electrons' damping isn't calculated, but taken as 0.1 eV. The transitions between bands are smeared by 0.1 eV, and their lifetimes, which would smooth peaks and dips, are left out.", "A reflectance is a flat surface's at normal incidence, and the colour is that of its mirror reflection in daylight. They and ε are means over polarisations. The film is free-standing and has that mean ε, and the sunlight is AM1.5G. The sphere is far smaller than the wavelength, and a value for a range is a mean over photon energy. The dip is the lowest clear local minimum from 390 to 750 nm, and its place is only rough.", "The lowest plasmon is taken as the first energy at which ε₁ rises through zero with an ε₂ under 2, or under 5 if that zero is sharp. The strongest peak of energy loss can lie far higher. Over 8 eV ε₁ often grazes zero, so the plasmon can be many eV wide, and another zero could have counted. Its energy hasn't been tested against measurement."], "structure": {"cell": {"a": 3.572, "c": 17.92}, "sites": [["Y", "1a", 0, 0, 0], ["Y", "2g", 0, 0, 0.1986], ["Y", "2g", 0, 0, 0.3963], ["Ag", "1d", 0.5, 0.5, 0.5], ["Zn", "2h", 0.5, 0.5, 0.1002], ["Zn", "2h", 0.5, 0.5, 0.2967]], "relaxed_in": "r²SCAN", "starting_structure": "a calculated one from the Alexandria database"}, "values": {"unscreened_plasma_energy_of_free_electrons_eV": 3.65, "least_unscreened_plasma_energy_over_polarisations_eV": 3.19, "polarisation_of_plasmon_and_onset": "across c", "lowest_plasmon_eV": 12.4, "interband_onset_eV": null, "reflectance_percent": {"450 nm": 46, "550 nm": 48, "633 nm": 48, "650 nm": 49}, "permittivity_at_633_nm": {"ε1": 0.74, "ε2": 15}, "dip_in_reflectance": {"wavelength_nm": 400, "reflectance_percent": 43}, "interband_ε2": {"0.5 eV": 33, "0.75 eV": 27, "1 eV": 20, "1.25 eV": 18, "1.5 eV": 19, "2 eV": 15, "3 eV": 11, "5 eV": 4.4}, "colour_CIELAB": {"L*": 75, "a*": -1, "b*": 2, "C*": 2}, "sunlight_absorbed_by_an_opaque_piece_percent": 47, "daylight_through_a_10_nm_film_percent": 30, "width_of_hyperbolic_range_eV": 0.0, "absorption_of_a_small_sphere_in_water_um2_per_um3": {"400 to 700 nm": 18, "700 to 1350 nm": 7.3}, "mean_interband_ε2_from_800_to_2500_nm": 22}, "ground_state": {"method": "r²SCAN", "program": "dft", "energy_above_hull_meV_per_atom": 0, "magnetic_order": "none"}, "notes_on_the_results": {"notes": ["The free electrons' plasma energy is 3.65 eV (3.9 across c and 3.2 along c). The plasmon is given for light polarised across c, where the crystal conducts best. That polarisation's ε₁ first rises through zero at 1.21 eV, but with an ε₂ of 18 that is too damped to count as a plasmon. The lowest zero that is sharp, or has little loss, is the plasmon at 12.40 eV.", "Up to 8 eV, the mean ε₂ of the transitions between bands has a local peak of 6.5 at 6.5 eV. For light polarised across c, the ε₂ of the transitions between bands is already over 1 at 0.3 eV, the lowest energy that is looked at, so no onset is given. A clear window, in which it stays under 1 just above the plasmon, is looked for only where the plasmon lies under 5 eV.", "The absorption of a small sphere of it in water has no strong, clear peak between 0.5 and 5 eV, but rises to 111 μm² per μm³ by 5 eV. The sphere's plasmon needs ε₁ near −3.5 and a small ε₂.", "From 3.15 eV to 3.33 eV, ε₁ is negative for one polarisation and positive for another, and that is the widest of several such stretches. But to count as hyperbolic it has to be larger in size than ε₂ in both, and no such range is 0.05 eV wide. Within that stretch it comes nearest at 3.26 eV, where ε is 0.86 + 13i across c and −0.77 + 12i along c."]}, "run_times": {"this_property": ["r²SCAN single point with independent-particle optics (10 atoms, 288 k-points, 154 bands, k·p interpolation between the k-points): 2.4 min on 4 vCPUs (AMD EPYC)."]}}